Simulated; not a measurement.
{"formula": "Co2RhTe6", "space_group": "C2/m", "property": "electric field gradients and quadrupole couplings", "method": {"name": "r²SCAN", "program": "dft", "known_error": "In our tests on 74 crystals, 83 quadrupole couplings of various elements lay typically 10% from the measured ones, and within 25% four times in five, though small ones can be far off."}, "notes": ["The gradients are for atoms at rest. Vzz is the tensor's principal value of largest size. A coupling is the size of eQVzz/h, for the isotope's tabulated quadrupole moment Q (Stone, IAEA, INDC(NDS)-0833, 2021). A site's number counts its element's sites in the structure's order.", "Spin–orbit coupling is left out, which can move the gradients at and beside Te. In our tests it moved some heavy elements' by next to nothing, and Bi's in Bi₂Se₃ by over half."], "caution": "Some of these results are doubtful; see the notes after them.", "values": {"sites": {"Co": {"Vzz_1e21_V_per_m2": 1.39, "asymmetry": 0.46, "Vzz_axis": "along a", "isotope": "59Co", "quadrupole_coupling_size_MHz": 14.1, "highest_NQR_line_MHz": 2.96}, "Rh": {"Vzz_1e21_V_per_m2": -3.34, "asymmetry": 0.85}, "Te1": {"Vzz_1e21_V_per_m2": 15.8, "asymmetry": 0.72}, "Te2": {"Vzz_1e21_V_per_m2": 26.2, "asymmetry": 0.1}, "Te3": {"Vzz_1e21_V_per_m2": 30.8, "asymmetry": 0.2}}}, "structure": {"cell": {"a": 19.51, "b": 3.896, "c": 5.399, "beta": 90.24}, "sites": [["Co", "4i", 0.3402, 0, 0.4898], ["Rh", "2a", 0, 0, 0], ["Te", "4i", 0.1224, 0, 0.7812], ["Te", "4i", 0.2163, 0, 0.2742], ["Te", "4i", 0.453, 0, 0.7118]], "relaxed_in": "r²SCAN", "starting_structure": "a guess, made by putting other elements into another crystal's structure, and relaxing or resizing it with learned potentials"}, "ground_state": {"method": "r²SCAN", "program": "dft", "energy_above_hull_meV_per_atom": 14, "magnetic_order": "none"}, "notes_on_the_results": {"notes": ["By Löwdin's projections, Co's d orbitals hold 8.00 electrons, and dxy + dx²−y² − (dxz + dyz)/2 − dz² is +0.02, with z along the axis of Vzz. These counts move charge from anions to cations, so they compare only between sites with like neighbours, and to about 0.03 electron. A positive imbalance makes Vzz more positive, but uneven p orbitals, which aren't counted, often outweigh it.", "At Rh, Te1, Te2 and Te3, a coarser mesh of k-points may change the gradient by up to a quarter, or by 0.04 × 10²¹ V/m² where it is small.", "Where the asymmetry is near 1, Vzz's sign and axis say little."]}, "run_times": {"this_property": ["r²SCAN single point with electric field gradients, 2 runs (9 atoms): 27 s (960 k-points) and 40 s (1,980 k-points) on 16 vCPUs (AMD EPYC).", "r²SCAN single point (9 atoms, 450 k-points): 20 s on 16 vCPUs (AMD EPYC).", "Together these used 23 vCPU-minutes."]}}